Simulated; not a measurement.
{"formula": "FeNi3", "space_group": "Pm-3m", "property": "relaxed structure and ground state", "method": {"name": "vdW-DF2", "program": "VASP 6.6.1", "in_general": "The crystal is relaxed with density functional theory in VASP, a plane-wave PAW code, using vdW-DF2, a nonlocal van der Waals functional, with spin. DFT starts from a learned potential's guess (PET-MAD or PET-OMat) where that lies near the starting structure, and from the starting structure too where the guess goes far. A few collinear magnetic orders are tried wherever a moment survives, and the relaxation keeps the starting symmetry unless such an order lowers it. All this is at 0 K, for perfectly ordered crystals, without zero-point energy, spin–orbit coupling or a Hubbard U. VASP gives the energies, forces and stresses, and our own optimiser moves the atoms and the cell, with the stress corrected for the finite cutoff.", "caveats": ["This functional's exchange is a GGA's, which makes a magnetic insulator's gap far too narrow, or closes it. In our test rev-vdW-DF2 gave NiCl₂ 1.0 eV, where HSE06 gave 4.2."]}, "notes": ["This functional's exchange is a GGA's, which makes a magnetic insulator's gap far too narrow, or closes it. In our test rev-vdW-DF2 gave NiCl₂ 1.0 eV, where HSE06 gave 4.2."], "values": {"volume_Å3_per_atom": 12.0, "density_g_per_cm3": 8.03, "formation_energy_eV_per_atom": -0.078, "band_gap_eV": 0.0, "magnetic_order": "ferromagnetic", "net_spin_moment_μB_per_formula_unit": 4.79, "largest_atomic_spin_moment_μB": 2.92}, "structure": {"cell": {"a": 3.634}, "sites": [["Fe", "1a", 0, 0, 0], ["Ni", "3c", 0, 0.5, 0.5]], "relaxed_in": "vdW-DF2", "starting_structure": "a measured one from the Crystallography Open Database", "before_relaxation": {"space_group": "Pm-3m", "cell": {"a": 3.545}, "sites": [["Fe", "1a", 0, 0, 0], ["Ni", "3c", 0, 0.5, 0.5]]}}, "measured": ["Measured at an unlisted temperature: a = 3.545 Å (Ahmed and Bevan, Mineralogical Magazine, 1981; COD 9013941). The relaxed volume is 7.7% larger."], "notes_on_the_results": {"notes": ["Relaxed FeNi₃: space group Pm-3m, 4 atoms in the primitive cell, 12.00 Å³ per atom, 8.03 g/cm³", "Neighbours: Fe has 12 Ni at 2.57 Å [cuboctahedron]. Ni has 4 Fe at 2.57 Å and 8 Ni at 2.57 Å [cuboctahedron]. The shortest Fe–Fe distance is 3.63 Å.", "Formation energy: −0.078 eV per atom, from ferromagnetic bcc Fe (space group Im-3m) and ferromagnetic fcc Ni (space group Fm-3m).", "Magnetism: ferromagnetic, with a net moment of 4.79 μB per formula unit (μ₀M = 1.163 T). The moments within atomic spheres, whose radii are about 0.4 of each atom's shortest bond and so grow with it, are Fe 2.92, Ni 0.68 μB.", "This is the lowest state found from seven collinear starts. On the structure relaxed from parallel spins, rougher runs with fewer k-points give the states these energies in meV per Fe or Ni atom, by the share of Fe–Fe pairs that are opposed: parallel, 0; 1/6 at 3.63 Å, +34; 1/3 at 3.63 Å, +58; 2/3 at 3.63 Å, +64; all at 3.63 Å, +91. With each relaxed and with the full k-points, the best other state of short period lies 57 meV per Fe or Ni atom higher. An order that turns over less often, as with two layers up and two down, or unevenly, as with one spin in four, lies closer to parallel spins, at +34 meV per Fe or Ni atom in the rougher runs, but isn't counted as the best other state. The list leaves out the state without moments, which lies at +268.", "Band gap (vdW-DF2): none, so it is a metal. The density of states at the Fermi level, averaged over about 0.1 eV, is 0.86 per eV per atom. Its spin polarisation is 62%, in favour of the minority spin."]}, "run_times": {"this_calculation": ["VASP, vdW-DF2 single point, 10 runs: from 18 s (4 atoms, 500 k-points, light settings) to 5.1 min (8 atoms, 486 k-points, spin-polarised) on 16 vCPUs, summing to 13 min.", "VASP, vdW-DF2 single point (16 atoms, 256 k-points, spin-polarised, light settings): 6.1 min on 32 vCPUs (AMD EPYC).", "The learned potential PET-OMat, finite-difference Hessian to precondition DFT's relaxation, 3 runs: from 5 s (4 atoms) to 11 s (8 atoms) on 4 vCPUs (AMD EPYC), summing to 21 s.", "VASP, vdW-DF2 relaxation, 3 runs (spin-polarised, 3 steps): from 2.0 min (4 atoms, 2,916 k-points) to 11 min (8 atoms, 486 k-points) on 16 vCPUs, summing to 15 min.", "VASP, vdW-DF2 single point with band energies (4 atoms, 2,916 k-points, bands at 91 k-points, spin-polarised): 2.1 min on 16 vCPUs (AMD EPYC).", "Together these used 11 vCPU-hours."]}}